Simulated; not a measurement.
{"formula": "KH3Cl4", "space_group": "R-3c", "property": "band gap under pressure", "method": {"name": "r²SCAN, from cells of slightly less and more volume with the shape and atoms relaxed, at 0 K", "program": "dft", "known_error": "In our tests of r²SCAN on nine mostly stiff crystals without moments, the gap's dE/d ln V was on average 1.0 eV from the measured one and its dE/dP 7 meV per GPa, though a soft crystal's error per GPa can be many times that."}, "notes": ["The remaining notes are on the crystal's structure and ground state.", "The gap of a halide in r²SCAN is typically 25 to 35% too narrow, by our tests."], "values": {"gap_slope_with_pressure_meV_per_GPa": 224, "gap_slope_with_log_volume_eV": -2.69, "least_direct_gap_slope_with_log_volume_eV": -2.78, "hydrostatic_bulk_modulus_GPa": 12.0}, "structure": {"cell": {"a": 9.597, "c": 12.838}, "sites": [["K", "6b", 0, 0, 0], ["H", "18e", 0.2056, 0, 0.25], ["Cl", "6a", 0, 0, 0.25], ["Cl", "18e", 0.3453, 0, 0.25]], "relaxed_in": "r²SCAN", "starting_structure": "a guess, made by putting other elements into another crystal's structure, and relaxing or resizing it with learned potentials"}, "ground_state": {"method": "r²SCAN", "program": "dft", "energy_above_hull_meV_per_atom": 0, "band_gap_eV": 6.39, "magnetic_order": "none"}, "notes_on_the_results": {"notes": ["With 2% less and more volume (steps of 0.02 in ln V), and the shape and atoms relaxed, the pressure changes by +0.25 and −0.23 GPa, which is a bulk modulus of 12.0 GPa. Each 1% of volume changes a by 0.28% and c by 0.44%.", "The r²SCAN gap changes by +54 meV when squeezed and by −54 meV when stretched, so dE/d ln V is −2.69 eV and dE/dP is 224.4 meV per GPa.", "The least direct gap changes by +56 meV when squeezed and by −56 meV when stretched, so its dE/d ln V is −2.78 eV and its dE/dP is 232.1 meV per GPa.", "The remaining notes are on the crystal's structure and ground state.", "The crystal's relaxation began in space group R3c with 16 atoms in the primitive cell, and ended within 0.03 Å of the higher symmetry of space group R-3c."]}, "run_times": {"this_property": ["r²SCAN relaxation in a fixed cell, 5 runs (16 atoms, 112 k-points): from 4 s (1 step) to 13 s (4 steps) on 16 vCPUs, summing to 41 s.", "r²SCAN single point with band energies, 3 runs (16 atoms, 32 k-points): from 11 s (bands at 26 k-points) to 18 s (bands at 25 k-points) on 4 vCPUs, summing to 40 s.", "Together these used 14 vCPU-minutes."]}}